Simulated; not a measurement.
{"formula": "BaSnO3", "space_group": "Pm-3m", "property": "point defect", "of": {"defect": "Cl on O's site"}, "method": {"name": "HSE06 supercell at one k-point, with the atoms relaxed from where r²SCAN left them after a search in PBEsol, and corrected for its size, with r²SCAN's changes of energy in a larger supercell of 130 atoms", "program": "VASP 6.6.1, with our DFT code for the band gap and the permittivities, and pydefect 0.10.1 for the correction", "known_error": "Twenty donors' levels were 0.13 eV from measured ones on average, but the eight deeper than 0.1 eV were 0.3 off and the worst 1.2; those tests had no larger supercell and no relaxation in the hybrid."}, "notes": ["Charges from +1 to −1 were calculated, in a supercell of 60 atoms whose images lie 10.1 Å apart. There, at one mean-value k-point, away from Γ, VASP relaxed six defect structures with PBEsol, and then, with r²SCAN, the best at each charge that the defect held. A relaxation stops, often at its first step in the second functional, once it is predicted to gain under 4 meV more in the first or 8 meV in the second, and that gain is counted. One that runs out of steps may have up to 50 meV left. The size correction (after Kumagai and Oba) uses a static permittivity of 18.3.", "Only the nearest neighbours are listed, so longer bonds may be left out.", "The remaining notes are on the crystal's structure and ground state.", "The gap of an oxide of Zn, Cd, In or tetravalent Sn in r²SCAN is often half the real one."], "caution": "Some of these results are doubtful; see the notes after them.", "values": {"host_band_gap_eV": 2.51, "stable_charges": [1, 0], "further_charges_may_be_stable": true, "transition_levels": [{"charges": "+1/0", "above_valence_band_eV": 2.51, "below_conduction_band_eV": 0.0, "kind": "shallow donor"}]}, "structure": {"cell": {"a": 4.131}, "sites": [["Ba", "1a", 0, 0, 0], ["Sn", "1b", 0.5, 0.5, 0.5], ["O", "3c", 0, 0.5, 0.5]], "relaxed_in": "r²SCAN", "starting_structure": "a measured one from the Crystallography Open Database"}, "ground_state": {"method": "r²SCAN", "program": "our DFT code", "energy_above_hull_meV_per_atom": 0, "magnetic_order": "none"}, "notes_on_the_results": {"notes": ["VASP then relaxed the perfect cell and two of the defect's structures in HSE06, on the same lattice. The perfect cell's atoms hardly moved. The valence-band top is the perfect cell's highest level, moved by r²SCAN's step from its k-point to the true top, and the gap of 2.5 eV is HSE06's by our DFT code. These values leave out spin–orbit coupling, which hardly changes the ground state's gap.", "With r²SCAN, VASP also relaxed the states that are stable or nearly so in a larger supercell, of 130 atoms whose images lie 13.1 Å apart, and corrected them likewise. That changed their energies by −0.05 eV at +1. HSE06 wasn't run in that cell, and its energies at those charges are given the same changes.", "As the Fermi level rises through the gap, the defect's charge goes from +1 to 0. (+1/0) is shallow: no deeper state of its electron was found, and a hydrogen-like model with a calculated band mass of 0.2 free-electron masses binds it by under 0.01 eV. No negative state was found to be stable in the gap.", "Counting from the valence-band top, the study from r²SCAN's energies, in the same gap, has (+1/0) shallow, under 0.01 eV from the conduction-band bottom by a hydrogen-like model.", "At a charge of +1, it has 2 Sn at 2.37 Å and 4 Ba at 3.03 Å, where O had 2 Sn at 2.07 Å and 4 Ba at 2.92 Å.", "In HSE06 some of the charge is in a band at a charge of 0, so that state is left out.", "The defect's own relaxation in HSE06 gained 0.02 eV at +1.", "At a charge of −1 the extra electrons spread widely from each of the search's usual starting structures that settled in PBEsol, whose conduction band lies too low. So two distorted starting structures were relaxed again at a k-point where that band lies 1.35 eV higher. None gave a settled structure with those electrons localised in the gap. A DX centre isn't ruled out.", "These further numbers aren't settled. A state at a charge of 0 isn't counted, since some of the charge is in a band. If it is counted, then by HSE06's own states, at +1 and 0, (+1/0) lies 1.04 eV inside the conduction band. The energy of so spread an electron depends on the cell. At its one k-point, the perfect crystal's lowest empty level lies 1.33 eV above the conduction-band bottom, and the electron gains up to 0.15 eV by exchange with itself.", "A shallow level's depth isn't the hybrid's own, since the model takes its mass and permittivity from the study in r²SCAN. HSE06 often makes so wide a gap too narrow, by a few tenths of an eV or, in the widest, by over 2 eV, so levels may lie further from one edge or both than is given, and one just inside the true gap may be missed."]}, "run_times": {"this_property": ["Our DFT code, r²SCAN single point (5 atoms, 128 k-points): 4 s on 4 vCPUs (AMD EPYC).", "Our DFT code, HSE06 single point (5 atoms, 128 k-points): 8 s on 16 vCPUs (AMD EPYC).", "Our DFT code, r²SCAN single point with band energies (5 atoms, 256 k-points, bands at 4 k-points): 4 s on 4 vCPUs (AMD EPYC).", "Our DFT code, r²SCAN DFPT Γ-point phonons, permittivity and Born charges with their ground state (5 atoms, 256 k-points, further k-points of its own for the field's response): 19 s on 4 vCPUs (AMD EPYC).", "pydefect, finite-size charge corrections, 7 runs: 2 to 3 s each on 4 vCPUs, summing to 19 s.", "Its runs, timed or not, include those on the perfect crystal, and the semilocal search for the defect's structures."]}}